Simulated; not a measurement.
{"formula": "BiAuOS", "space_group": "P2_1", "property": "elastic stiffness", "method": {"name": "r²SCAN, from the stresses under strains of about 1% with the atoms relaxed, at 0 K", "program": "dft", "known_error": "In our tests of r²SCAN on semiconductors and insulators without moments, the bulk modulus was typically 6% from the measured one (167 crystals), and the shear modulus 4%, mostly too high (57)."}, "notes": ["The constants are the independent ones, in Voigt's notation, with x along a and y in the plane of a and b.", "The first three moduli are a polycrystal's, as Hill's means of Reuss's and Voigt's bounds, and they give the sound speeds and the Debye temperature. The hydrostatic bulk modulus is a single crystal's, in the limit of zero pressure. The minimum conductivity is Cahill's estimate of what vibrations alone would carry in the same solid fully disordered, at high temperature, and isn't the crystal's.", "An elastically stable crystal can still have unstable vibrations.", "The values leave out spin–orbit coupling.", "The remaining notes are on the crystal's structure and ground state.", "Without spin–orbit coupling, the gap in r²SCAN of a compound of Pb, Bi or Po can be far wider than the real one, as it is in PbTe and Bi₂Te₃.", "With spin–orbit coupling a gap in r²SCAN is usually too narrow, so it needn't be nearer the real one than the gap without."], "caution": "Some of these results are doubtful; see the notes after them.", "structure": {"cell": {"a": 5.721, "b": 5.684, "c": 10.705, "beta": 98.58}, "sites": [["Bi", "2a", -0.0035, 0, 0.1239], ["Bi", "2a", 0.4664, 0.9982, 0.8902], ["Au", "2a", 0.144, 0.4377, 0.487], ["Au", "2a", 0.4064, 0.188, 0.3117], ["O", "2a", 0.2549, 0.2487, 0.9977], ["O", "2a", 0.2603, 0.7321, 0.9916], ["S", "2a", 0.0808, 0.4593, 0.2682], ["S", "2a", 0.3071, 0.4095, 0.6967]], "relaxed_in": "r²SCAN", "starting_structure": "a calculated one from the Open Quantum Materials Database"}, "values": {"bulk_modulus_GPa": 23.0, "shear_modulus_GPa": 11.8, "young_modulus_GPa": 30.3, "poisson_ratio": 0.28, "elastically_stable": true, "elastic_constants_GPa": {"C11": 49.5, "C12": 7.5, "C13": 0.3, "C22": 65.3, "C23": 8.8, "C33": 66.7, "C44": 2.6, "C55": 5.1, "C66": 22.5, "C15": -1.9, "C25": -2.6, "C35": -2.3, "C46": -2.7}, "density_g_per_cm3": 8.76, "hydrostatic_bulk_modulus_GPa": 22.2, "bulk_modulus_bounds_GPa": [22.2, 23.9], "shear_modulus_bounds_GPa": [6.6, 17.0], "universal_anisotropy_index": 8.0, "bulk_over_shear_modulus": 1.95, "young_moduli_along_x_y_z_GPa": [48.1, 62.2, 64.7], "linear_compressibilities_along_x_y_z_per_TPa": [19.0, 12.0, 14.0], "longitudinal_sound_speed_km_per_s": 2.1, "transverse_sound_speed_km_per_s": 1.16, "mean_sound_speed_km_per_s": 1.29, "debye_temperature_K": 139, "minimum_lattice_thermal_conductivity_W_per_m_K": 0.32}, "ground_state": {"method": "r²SCAN", "program": "dft", "energy_above_hull_meV_per_atom": 83, "magnetic_order": "none"}, "notes_on_the_results": {"notes": ["The crystal is so anisotropic that its polycrystal's shear modulus, and what follows from that, is only a rough guide."]}, "run_times": {"this_property": ["r²SCAN relaxation in a fixed cell for the elastic constants, 9 runs (16 atoms, 60 k-points): from 16 s (6 steps) to 85 s (7 steps) on 16 vCPUs, summing to 7.8 min."]}}